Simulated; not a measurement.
{"formula": "LaRhAs2", "space_group": "Cmcm", "property": "plasma frequency and Fermi velocity", "method": {"name": "r²SCAN", "program": "The DFT code and BoltzTraP2 26.3.1", "known_error": "In our tests on 28 metals, its plasma frequencies missed the measured ones by 13% in the median and were mostly too high, most of all in the magnets Fe and FeSn, at 1.7 and 2.6 times the measured."}, "notes": ["BoltzTraP2 interpolated the bands from 924 irreducible k-points. The sums over the Fermi surface are at 300 K, without spin–orbit coupling. The plasma frequency is Drude's, unscreened. All electrons are taken to have one mean free path λ, which isn't calculated. Correlations that make electrons heavier are left out."], "values": {"plasma_frequency_eV": 3.97, "rms_fermi_velocity_1e5_m_per_s": 6.38, "resistivity_times_mean_free_path_1e-16_ohm_m2": 21.3, "lowest_plasma_frequency_eV": 2.27, "highest_plasma_frequency_eV": 4.95, "resistivity_times_mean_free_path_along_best_axis_1e-16_ohm_m2": 15.6, "resistivity_times_mean_free_path_along_worst_axis_1e-16_ohm_m2": 48.0}, "structure": {"cell": {"a": 4.403, "b": 16.478, "c": 4.6}, "sites": [["La", "4c", 0, 0.1085, 0.25], ["Rh", "4c", 0, 0.3147, 0.25], ["As", "4c", 0, 0.4629, 0.25], ["As", "4c", 0, 0.7473, 0.25]], "relaxed_in": "r²SCAN", "starting_structure": "a calculated one from the Alexandria database"}, "ground_state": {"method": "r²SCAN", "program": "dft", "energy_above_hull_meV_per_atom": 67, "magnetic_order": "none"}, "notes_on_the_results": {"notes": ["The plasma frequency is 4.95 eV along c, 4.20 along a and 2.27 along b, with a root mean square of 3.97. On their own k-mesh, these sums have 0.31 states per eV and atom at the Fermi level.", "The resistivity times λ is 15.6 × 10⁻¹⁶ Ω m² along c, 17.8 along a and 48.0 along b, with a harmonic mean of 21.3.", "The remaining notes are on the crystal's structure and ground state.", "The crystal's relaxation began in space group P2_1/m with 8 atoms in the primitive cell, and ended within 0.03 Å of the higher symmetry of space group Cmcm."]}, "run_times": {"this_property": ["r²SCAN single point with band energies, 5 runs (8 atoms, 270 k-points): from 9 s (bands at 135 k-points) to 21 s (bands at 924 k-points) on 16 vCPUs (AMD EPYC), summing to 67 s.", "BoltzTraP2, band interpolation and Boltzmann transport, 3 runs (8 atoms, 5 bands): from 5 s (135 irreducible k-points) to 10 s (924 irreducible k-points) on 4 vCPUs (AMD EPYC), summing to 21 s.", "Together these used 19 vCPU-minutes."]}}